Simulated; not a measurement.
{"formula": "Rb2NaNpCl6", "space_group": "P2_1/c", "property": "relaxed structure and formation energy", "method": {"name": "r²SCAN+U (U = 1 eV on Np)", "program": "dft", "known_error": "On 18 oxides and halides of Np and Pu in our tests, each left out of the fit of its elements' energies, it missed measured formation enthalpies by 0.04 eV per atom on average, but, partly against estimated enthalpies, it put some halides 0.05 to 0.27 too low."}, "notes": ["A learned potential took the relaxation's first steps, and DFT finished it. No distortion of lower symmetry was looked for, except any that an order of spins or orbitals brings, so the crystal may be unstable against one.", "The values with spin–orbit coupling rest on a further run, with no atom moved and the spins started along c. All the others leave it out.", "The hull is built from a list of measured and predicted phases of these elements, in the same method. Most of those were relaxed by a learned potential and then loosely by DFT, which in a few left the potential's cell as it was.", "The energies of the metals with a U, and of O₂, F₂ and Cl₂, each have a shift that is fitted to measured formation enthalpies.", "In our tests on halides, partly against estimated enthalpies, the method favoured trivalent Np too much, by up to 0.25 eV per atom, which bears on the energy above the hull.", "A label such as Cl1 counts that element's sites, in the structure's order.", "The formation energy is relative to bcc Rb, bcc Na, Np's fitted energy and Cl₂'s fitted energy.", "Our list of phases has no other structure of this formula, so none was compared.", "The moments on neptunium are the spins alone, without the orbital moment, which opposes the spin and is usually as large or larger. The real moments on neptunium, and their order, may be quite different, or they may vanish.", "Neptunium has no stable isotope, so this crystal is radioactive.", "The formation energy isn't corrected for spin–orbit coupling.", "In our tests on NpO₂ and PuO₂, the gap in r²SCAN+U was 0.9 to 1.4 eV too narrow (against the measured gaps in McCleskey et al., J. Appl. Phys. 113, 013515, 2013).", "With spin–orbit coupling a gap in r²SCAN+U is usually too narrow, so it needn't be nearer the real one than the gap without.", "r²SCAN+U can choose the wrong magnetic order, or give one to a crystal that really has none."], "caution": "Some of these results are doubtful; see the notes after them.", "values": {"formation_energy_eV_per_atom": -2.31, "energy_above_hull_meV_per_atom": 22, "band_gap_eV": 2.85, "gap_is_direct": true, "least_direct_gap_eV": 2.85, "density_g_per_cm3": 3.43, "volume_Å3_per_atom": 31.15, "magnetic_order": "ferromagnetic", "kind_of_order_is_decided_in_this_method": false, "net_moment_μB_per_formula_unit": 4.0, "band_gap_with_spin_orbit_eV": 2.7, "dimensions_of_bonding": 3, "is_polar": false, "nearest_neighbours_Å": {"Np–Cl": 2.74, "Na–Cl": 2.77, "Rb–Cl": 3.32}, "neighbours": {"Rb": "8 Cl at 3.32 to 3.73 Å [1 more Cl at 4.25 Å]", "Na": "6 Cl (2 at 2.77, 2 at 2.80 and 2 at 2.82 Å) [NaCl₆ octahedron]", "Np": "6 Cl (2 at 2.74 and 4 at 2.75 Å) [NpCl₆ octahedron]", "Cl1": "1 Np at 2.75 Å, 1 Na at 2.82 Å and 3 Rb (1 at 3.32, 1 at 3.53 and 1 at 3.73 Å)", "Cl2": "1 Np at 2.75 Å, 1 Na at 2.80 Å and 3 Rb (1 at 3.33, 1 at 3.60 and 1 at 3.68 Å)", "Cl3": "1 Np at 2.74 Å, 1 Na at 2.77 Å and 2 Rb at 3.32 and 3.33 Å"}, "lowest_mixture_of_other_formulas": [{"formula": "Rb2NpCl5", "space_group": "Pnma", "share_of_atoms": 0.8, "formation_energy_eV_per_atom": -2.394, "structure_is_by_analogy": true}, {"formula": "NaCl", "space_group": "Fm-3m", "share_of_atoms": 0.2, "formation_energy_eV_per_atom": -2.086, "structure_is_from": "the Materials Project"}], "energy_above_that_mixture_meV_per_atom": 22}, "structure": {"cell": {"a": 7.449, "b": 7.8, "c": 13.014, "beta": 124.53}, "sites": [["Rb", "4e", 0.2324, 0.0614, 0.751], ["Na", "2a", 0, 0, 0], ["Np", "2d", 0.5, 0, 0.5], ["Cl", "4e", 0.1594, 0.2014, 0.4555], ["Cl", "4e", 0.2633, 0.7063, 0.4601], ["Cl", "4e", 0.3329, 0.0232, 0.2508]], "relaxed_in": "r²SCAN+U (U = 1 eV on Np)", "before_relaxation": {"source": "a calculated one from the Alexandria database", "space_group": "P2_1/c", "cell": {"a": 7.56, "b": 7.858, "c": 13.18, "beta": 124.76}, "sites": [["Rb", "4e", 0.2353, 0.0569, 0.751], ["Na", "2a", 0, 0, 0], ["Np", "2d", 0.5, 0, 0.5], ["Cl", "4e", 0.1671, 0.2009, 0.4567], ["Cl", "4e", 0.2634, 0.7117, 0.4599], ["Cl", "4e", 0.3347, 0.024, 0.2539]]}}, "notes_on_the_results": {"notes": ["Through its 6 Cl, Na shares corners with 6 Np. Through its 6 Cl, Np shares corners with 6 Na. That count leaves out Rb.", "The magnetic order is undecided, since the lowest states are too close to rank with confidence. The spins lie 7.4 Å or more apart and hardly couple, so they would be paramagnetic at all but the lowest temperatures.", "Occupations of the f shells' natural orbitals, out of 1 for each spin, with U = 1 eV on Np: Np, majority 1.00 × 4, 0.04 × 2, 0.01 and minority 0.04 × 2, 0.03, 0.01 × 3, 0.00. These 5f orbitals are found without spin–orbit coupling, which would mix them, so the real states are combinations of them.", "The electrons with a U may settle in several states, and this is the lowest that a search found in this cell.", "The band gap is direct, at the zone-boundary point k = (0.5, 0, 0). Both edges of the gap belong to the majority spin. Here k is in the reciprocal axes of the conventional cell."]}, "run_times": {"relaxation_and_ground_state": ["The learned potential PET-OMat, first guess at the structure, which DFT may not use (20 atoms): 9 s on 4 vCPUs (Intel Xeon).", "r²SCAN+U single point, 5 runs (20 atoms, spin-polarised): from 38 s (8 k-points, light settings) to 3.8 min (18 k-points) on 4 vCPUs (Intel Xeon), summing to 8.1 min.", "r²SCAN+U single point, 11 runs (spin-polarised): from 17 s (20 atoms, 18 k-points, light settings) to 5.1 min (40 atoms, 36 k-points) on 16 vCPUs, summing to 14 min.", "r²SCAN+U search for the lowest filling of the orbitals, 2 runs (20 atoms, 4 k-points, spin-polarised, light settings): 40 s to 3.8 min each on 4 vCPUs (Intel Xeon).", "r²SCAN+U relaxation (20 atoms, 18 k-points, spin-polarised, 6 steps): 4.2 min on 16 vCPUs (Intel Xeon).", "r²SCAN+U single point with band energies, 3 runs (20 atoms, spin-polarised): from 39 s (12 k-points, bands at 18 k-points) to 86 s (72 k-points, bands at 56 k-points) on 16 vCPUs, summing to 2.8 min.", "r²SCAN+U+SOC single point with band energies, 2 runs (20 atoms, 12 k-points): 6.0 min (bands at 18 k-points) and 63 min (with a search for the band edges over many further k-points) on 16 vCPUs (Intel Xeon).", "Together these used 25 vCPU-hours."]}}